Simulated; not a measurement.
{"formula": "La3Ag2Au9", "space_group": "Immm", "property": "relaxed structure and formation energy", "method": {"name": "r²SCAN", "program": "dft", "known_error": "On alloys and other crystals with few anions or none in our tests, it missed measured formation enthalpies by 0.05 eV per atom and volumes by 1.5% on average. Its competing phases and elements may have used any of our builds. Put on one zero, their energies agreed within 0.13 meV per atom in nine of ten, but about one magnetic run in fifty ended in another state."}, "notes": ["A learned potential took the relaxation's first steps, and DFT finished it. No distortion of lower symmetry was looked for, except any that an order of spins or orbitals brings, so the crystal may be unstable against one.", "The values with spin–orbit coupling rest on a further run, with no atom moved. All the others leave it out.", "The hull is built from a list of measured and predicted phases of these elements, in the same method. Most of those were relaxed by a learned potential and then loosely by DFT, which in a few left the potential's cell as it was.", "In our tests the cohesive energies of 22 transition metals missed by 0.4 eV per atom on average, and a compound carries its elements' errors in proportion.", "The states at the Fermi level are averaged over about 0.1 eV.", "A label such as La1 counts that element's sites, in the structure's order.", "The formation energy is relative to double hcp La, fcc Ag and fcc Au.", "Our list of phases has no other structure of this formula, so none was compared."], "values": {"formation_energy_eV_per_atom": -0.618, "energy_above_hull_meV_per_atom": 45, "cohesive_energy_eV_per_atom": 4.07, "band_gap_eV": 0.0, "states_at_fermi_level_per_eV_per_atom": 0.42, "unenhanced_sommerfeld_coefficient_mJ_per_K2_per_mol_of_atoms": 1.0, "density_g_per_cm3": 12.96, "volume_Å3_per_atom": 22.01, "magnetic_order": "none", "formation_energy_with_spin_orbit_eV_per_atom": -0.627, "band_gap_with_spin_orbit_eV": 0.0, "states_at_fermi_level_with_spin_orbit_per_eV_per_atom": 0.43, "dimensions_of_bonding": 3, "is_polar": false, "nearest_neighbours_Å": {"Au–Au": 2.7, "Ag–Au": 2.81, "La–Au": 3.24}, "neighbours": {"La1": "12 Au (4 at 3.33 and 8 at 3.47 Å), 4 Ag at 3.85 Å and 2 La at 4.04 Å", "La2": "14 Au at 3.24 to 3.66 Å, 2 Ag at 3.35 Å and 1 La at 4.04 Å", "Ag": "8 Au (2 at 2.81, 2 at 2.90 and 4 at 2.94 Å), 4 La (2 at 3.35 and 2 at 3.85 Å) and 1 Ag at 3.53 Å", "Au1": "4 Au at 2.74 Å, 4 Ag at 2.90 Å and 4 La at 3.66 Å", "Au2": "4 Au (1 at 2.74, 2 at 2.75 and 1 at 2.96 Å), 2 Ag at 2.94 Å and 4 La (2 at 3.26, 1 at 3.33 and 1 at 3.58 Å)", "Au3": "4 Au (1 at 2.70, 2 at 2.75 and 1 at 2.96 Å), 1 Ag at 2.81 Å and 5 La (2 at 3.24, 2 at 3.47 and 1 at 3.56 Å)"}, "lowest_mixture_of_other_formulas": [{"formula": "LaAu3", "space_group": "P2_1/m", "share_of_atoms": 0.857, "formation_energy_eV_per_atom": -0.774, "structure_is_from": "our own calculations"}, {"formula": "Ag", "share_of_atoms": 0.143}], "energy_above_that_mixture_meV_per_atom": 45}, "structure": {"cell": {"a": 4.603, "b": 9.717, "c": 13.779}, "sites": [["La", "2a", 0, 0, 0], ["La", "4i", 0, 0, 0.2936], ["Ag", "4h", 0, 0.1818, 0.5], ["Au", "2d", 0.5, 0, 0.5], ["Au", "8l", 0, 0.2881, 0.1313], ["Au", "8l", 0, 0.361, 0.3395]], "relaxed_in": "r²SCAN", "before_relaxation": {"source": "a calculated one from the Alexandria database", "space_group": "Immm", "cell": {"a": 4.686, "b": 9.717, "c": 13.831}, "sites": [["La", "2a", 0, 0, 0], ["La", "4i", 0, 0, 0.2942], ["Ag", "4h", 0, 0.1809, 0.5], ["Au", "2d", 0.5, 0, 0.5], ["Au", "8l", 0, 0.2857, 0.1307], ["Au", "8l", 0, 0.3601, 0.3374]]}}, "notes_on_the_results": {"notes": ["No lower state came from starting with parallel or opposed spins."]}, "run_times": {"relaxation_and_ground_state": ["The learned potential PET-MAD, first guess at the structure, which DFT may not use (14 atoms): 11 s on 4 vCPUs (AMD EPYC).", "r²SCAN single point, 3 runs (14 atoms): from 21 s (135 k-points, light settings) to 28 s (45 k-points, spin-polarised) on 4 vCPUs (Intel Xeon), summing to 72 s.", "r²SCAN single point, 9 runs: from 9 s (14 atoms, 135 k-points, spin-polarised, light settings) to 56 s (28 atoms, 72 k-points, spin-polarised, light settings) on 16 vCPUs (Intel Xeon), summing to 4.1 min.", "r²SCAN relaxation, 2 runs (14 atoms, 6 steps): 26 s (135 k-points) and 72 s (288 k-points) on 16 vCPUs (Intel Xeon).", "r²SCAN single point with band energies (14 atoms, 135 k-points, bands at 148 k-points): 26 s on 16 vCPUs (Intel Xeon).", "r²SCAN single point with density of states (14 atoms, 81 k-points, 648-point k-mesh for the density of states): 18 s on 16 vCPUs (Intel Xeon).", "r²SCAN+SOC single point with density of states (14 atoms, 81 k-points, 648-point k-mesh for the density of states): 1.7 min on 16 vCPUs (Intel Xeon).", "Together these used 2.3 vCPU-hours."]}}